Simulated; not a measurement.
{"film": "amorphous In–Ga–Zn oxide (In:Ga:Zn = 5:1:6)", "defect": "one added H", "method": "Plane-wave PAW DFT in VASP 6.6.1, with the potentials In_d, Ga_d_GW, Zn, O and H, at 450 eV, in a periodic amorphous cell of about 72 metal atoms, made self-consistent at the one k-point (¼, ¼, ¼). Each run begins with a rough one in PBEsol, which in a charged cell gives a BRMIX warning, as it starts from neutral atoms. Every run is a single point at a structure that r²SCAN relaxed in our DFT code, in a cell that a learned potential had quenched. A defect's structure is a minimum from a search about one site. It needn't be the lowest there, nor its charge the stable one. The cell has one defect for about 100 O, and a uniform background cancels any charge. Its O are matched to the perfect film's by the least movement, which also names any vacant site, and a distance from the defect is from the nearest of that site and its H. r²SCAN and LAK are meta-GGAs, and HSE06 is a screened hybrid. A quadrupole coupling, as NMR sees it, is C_Q = eQV_zz/h, where V_zz is the largest principal value in size of the electric field gradient at the nucleus, with the atoms at rest and no spin. η is that tensor's asymmetry, from 0 to 1, and near 1 the sign of C_Q means little. Q is 2.85783 for ²H, −25.58 for ¹⁷O, 772 for ¹¹⁵In, 107 for ⁷¹Ga and 122 for ⁶⁷Zn, in mb (Pyykkö, Mol. Phys. 116, 1328, 2018), the last good to 8%. The cores are frozen, so their polarisation is left out. The atoms described are any H, any hydroxyl's O, the nearest metal to any H on metal and, where electrons are trapped, the nearby metal or pair of metals whose spheres gain most s electrons in r²SCAN. Beside an H, those must also match the metals that hold the electrons in our DFT code. If that leaves no O or no metal, the most changed one is added, which is that within 4 Å whose 1s level the defect moves most, up or down. In, Ga and Zn count as bonded to O within 2.65, 2.35 and 2.5 Å, and to H within 2.45, 2.2 and 2.25, and H to O within 1.3.", "film's_making": "The film is modelled by 7 cubic, periodic and stoichiometric cells of 162 atoms, with no surface and no hydrogen of their own. A learned potential cooled each from a melt, at 10 K/ps from 1,900 to 700 K, at no pressure. 1 more of this film's cells was dropped for beginning to crystallise. r²SCAN relaxed the cells to zero pressure, though a cube keeps a shear stress of about 1 GPa, and aged them: it put a vacancy (neutral, and +2) or a proton at each O, or a hydride beside each metal atom, relaxed, undid that and relaxed again, and kept any form that was over 0.04 eV lower with no O–O or metal–metal bond. A wider search can still find lower ones. A sputtered or ALD film isn't made so, and its structure may differ.", "known_errors": "Against PySCF's r²SCAN with all electrons in 11 small molecules, the gradients at In, Ga and Zn were on average 10 to 12% too small with the usual potentials, and 2 to 4% with semicore ones, which free the next s and p shells. With either they were about 4% too small at O, and 3% too large at H. In four cells of amorphous InGaZnO₄, semicore potentials raised In's by 10%, Ga's by 9% and Zn's by 4%. No value here is corrected for that. In five defects' cells with the usual potentials, a cutoff of 600 eV or four k-points moved an element's in r²SCAN by under 1% on average. No larger cell was tried, and no second code has repeated a film.", "lab_check": "Against seven measured couplings of Zn, Ga and O in crystalline oxides and hydroxides, r²SCAN's median miss was 20%, which misses our bar of 15%, LAK's 20% and HSE06's 18%. r²SCAN's were 20 to 26% too small at three Ga, 43% at the one Zn, and up to 17% too large at three O. With semicore potentials, which we tried afterwards, its median miss was 18%. We found none at In or H, or in a film.", "series": "Quadrupole couplings: added H atoms in amorphous In–Ga–Zn oxide (In:Ga:Zn = 5:1:6)", "cell": {"name": "cell 3, site 131", "atoms_with_no_defect": "In30 Ga6 Zn36 O90", "side_Å": 12.78, "film's_density_g/cm³": 6.14}, "charge": "+1", "hydrogen_is": "a hydroxyl", "atoms_within_4_Å_of_the_defect_or_described_below,_by_their_numbers_in_this_cell,_xyz_in_Å": "H 162: 0.00 0.00 0.00; O 87: 0.92 -0.14 -0.28; Zn 59: -0.72 -1.12 1.83; O 149: -1.97 0.29 1.09; O 88: -1.44 0.93 -1.56; Zn 44: 1.64 1.82 -0.08; In 10: 0.48 0.28 -2.44; In 5: 0.99 -2.42 -0.71; O 131: 0.26 2.44 1.19; O 89: -0.37 -2.71 0.83; O 127: -0.18 -1.71 -2.33; O 132: 0.78 -0.23 2.78; In 27: -1.72 2.33 0.28; Zn 41: 2.46 -0.74 1.79; In 1: -3.11 -0.05 -0.73; O 145: 1.18 2.40 -1.87; O 99: 3.19 1.08 0.89; O 92: 2.63 -2.37 0.78; In 2: 0.20 1.88 3.27; O 161: 2.59 0.39 -2.97", "nuclei": [{"nucleus": "²H of atom 162", "is": "a hydroxyl's H", "neighbours_(and_how_many_O_each_metal_has)": "nearest O at 0.973 and 2.27 Å; its O has Zn at 2.10 Å (4 O), In at 2.25 Å (6 O), In at 2.32 Å (6 O)", "C_Q_MHz": {"r²SCAN": 0.277, "LAK": 0.276, "HSE06": 0.279}, "η": {"r²SCAN": 0.04, "LAK": 0.04, "HSE06": 0.04}}, {"nucleus": "¹⁷O of atom 87", "is": "a hydroxyl's O", "neighbours_(and_how_many_O_each_metal_has)": "Zn at 2.10 Å (4 O), In at 2.25 Å (6 O), In at 2.32 Å (6 O); H at 0.973 Å", "from_the_defect_Å": 0.97, "in_the_perfect_film": "Zn at 2.00 Å (4 O), Zn at 2.19 Å (5 O), In at 2.19 Å (6 O), In at 2.21 Å (6 O)", "moved_from_there_Å": 0.15, "in_the_perfect_film_in_r²SCAN": {"C_Q_MHz": 3.27, "η": 0.41}, "C_Q_MHz": {"r²SCAN": -6.38, "LAK": -6.8, "HSE06": -6.33}, "η": {"r²SCAN": 0.32, "LAK": 0.28, "HSE06": 0.32}}, {"nucleus": "⁶⁷Zn of atom 44", "is": "the most changed metal within 4 Å", "neighbours": "O at 1.94, 1.97, 1.97 and 2.10 Å; nearest metal In at 3.05 Å", "from_the_defect_Å": 2.45, "in_the_perfect_film": "O at 1.97, 1.98, 1.99 and 2.00 Å; nearest metal In at 2.88 Å", "moved_from_there_Å": 0.24, "in_the_perfect_film_in_r²SCAN": {"C_Q_MHz": 11.1, "η": 0.81}, "C_Q_MHz": {"r²SCAN": 23.5, "LAK": 24.1, "HSE06": 24.0}, "η": {"r²SCAN": 0.64, "LAK": 0.62, "HSE06": 0.68}}], "other_atoms_within_4_Å": {"columns": "the atom (and its neighbours), its distance from the defect in Å, C_Q in MHz in the perfect film in r²SCAN, the same here in r²SCAN, LAK and HSE06, and η here in r²SCAN", "rows": ["Zn 59 (4 O, was 5 O) 2.26 18.3 -13.7 -13.8 -14.1 0.93", "O 149 (In2Zn2) 2.27 -2.16 -2.45 -2.32 -2.60 0.09", "O 88 (In4) 2.32 -1.69 1.79 1.63 1.92 0.88", "In 10 (6 O) 2.50 -86 -110 -109 -118 0.71", "In 5 (6 O) 2.71 -87 159 158 167 0.63", "O 131 (In3Zn) 2.72 1.45 1.43 1.38 1.46 0.90", "O 89 (In2Zn) 2.86 4.15 4.68 4.28 4.97 0.59", "O 127 (In2Zn) 2.90 4.49 5.08 4.71 5.33 0.29", "O 132 (In2Zn2) 2.90 2.59 2.15 2.02 2.24 0.13", "In 27 (6 O) 2.91 183 150 149 159 0.39", "Zn 41 (4 O) 3.13 -17.1 -17.3 -17.6 -18.0 0.72", "In 1 (6 O) 3.20 249 244 242 256 0.85", "O 145 (In2Zn2) 3.26 -2.27 -1.82 -1.76 -1.86 0.65", "O 99 (GaZn3) 3.48 -3.48 -3.29 -3.10 -3.43 0.57", "O 92 (InZn3) 3.63 -2.03 2.25 2.09 2.35 0.77", "In 2 (5 O) 3.78 -211 -216 -216 -229 0.12", "O 161 (InZn3) 3.96 -1.28 -1.52 -1.47 -1.65 0.31"]}, "run_times": ["r²SCAN ground state, with core levels and field gradients, in VASP, 2 runs (162 to 163 atoms): 588 to 789 s each on 16 vCPUs (AMD EPYC).", "LAK ground state, with core levels and field gradients, in VASP (163 atoms): 739 s on 16 vCPUs (Intel Xeon).", "HSE06 ground state, with core levels and field gradients, in VASP (163 atoms): 3,694 s on 16 vCPUs (AMD EPYC)."]}